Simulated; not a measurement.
{"material": "amorphous Si₁O₀.₄₄N₁.₀₄ on SiGe₃", "family": "amorphous insulators on silicon, germanium and other cubic channels", "design": {"channel": "SiGe3", "host": "Si", "guest": null, "share": 0.5, "nitrogen": 0.7}, "what": "band alignment of amorphous Si₁O₀.₄₄N₁.₀₄ and SiGe₃(001), as the mean of 10 stacks", "method": "A stack is periodic, with two abrupt interfaces on SiGe₃(001), and has no native oxide, interlayer, hydrogen or fixed charge. The insulator has just enough extra anions to take the electrons of the faces' cut bonds. The channel is an unstrained, ordered cell of eight atoms, and not a random alloy. The insulator was melted and quenched between the faces by the learned potential PET-MAD, with every mass set to 25 u, under restraints that keep the channel whole, its back bonds free of anions, the anions apart and the film unpolarised. Then r²SCAN relaxed it for up to about eight steps at one k-point, with the channel's inner planes held, and lined up the two sides by the potentials at their atoms. The insulator's edges are medians over 5 cells of the glass alone, which PET-MAD quenched and r²SCAN relaxed. They are from PBE0 with 1/ε∞ of exact exchange, in one snapshot of PET-MAD's zero-point and 300 K vibrations. The channel's edges are HSE06's at r²SCAN's lattice, with the valence edge raised as spin–orbit coupling raises r²SCAN's. The code is our DFT code, but for the channel's lattice and spin–orbit shift and the glass's ε∞, which are VASP's. The optical permittivity is from r²SCAN in VASP.", "check_against_measurements": {"summary": "This method failed its check, against internal photoemission from one group on 12 channels and photoemission from seven groups on silicon. Between channels, a change in the insulator's conduction edge over the channel's valence edge was 0.68 eV off (root mean square), where 0.5 was allowed and predicting no change gives 0.70. A change of insulator was 0.69 eV off for electrons, against 0.64, and 0.87 for holes, against 0.92. Without silica, both were about twice as far off as predicting no change. Against internal photoemission, the conduction edges of insulators other than silica lay 0.5 eV too low on silicon, on average, and 0.5 eV too high on germanium. Barriers for holes were 0.7 eV too high on average, and Al₂O₃'s and HfO₂'s on silicon 0.9 to 2.3 eV too high. Nine of the alloy channels weren't compared, SiGe among them. The channel's gap, which the barrier for electrons subtracts, is unchecked, as are the density, the permittivity and the bonds.", "properties": {}}, "caveats": ["The potential feels no long-range field, and it sets where the ions near the interface end up, and so the interface's dipole. Melting eight pairs again in r²SCAN moved their mean barriers by up to 0.7 eV, and the standard errors leave that out.", "A stack has a gap if r²SCAN gives it over 0.3 eV at its one k-point. The others are averaged in, and the mean is unsound if they are the majority.", "By our own rule, a cell is partly crystallised if its cations' strongest Bragg peak is over half a perfect crystal's. Glassy ones have 0.15 to 0.4 of it, and some lie between.", "The hybrid's gaps of these glasses can miss those of real films by about 2 eV either way. Silica's is 9.9 eV against a measured 8.9 (Afanas'ev and Stesmans, 2000)."], "percent_of_stacks_with_a_gap": 10.0, "channel_gap_ev": 0.817, "values": {"electron_barrier_ev": null, "hole_barrier_ev": null, "insulator_gap_ev": 5.788, "density_g_cm3": 2.609, "optical_permittivity": 3.225}, "standard_errors_of_sampling": {"electron_barrier_ev": 0.245, "hole_barrier_ev": 0.136, "insulator_gap_ev": 0.233, "density_g_cm3": 0.05, "optical_permittivity": 0.064}, "standard_deviation_between_stacks_ev": 0.416, "with_the_glass_edges_from": {"r2scan": {"electron_barrier_ev": null, "hole_barrier_ev": null}, "hse06": {"electron_barrier_ev": null, "hole_barrier_ev": null}, "dielectric_dependent_pbe0_at_rest": {"electron_barrier_ev": null, "hole_barrier_ev": null}}, "partly_crystallised_but_counted_with_the_rest": {"stacks": "0 of 10", "cells_of_the_glass": "0 of 5"}, "definitions": "The barrier for holes is the channel's valence edge less the insulator's, and that for electrons is the insulator's conduction edge less the channel's. By our own rule, the glass's valence edge passes over one filled level for every 20 anions, which in oxides usually puts it 0.2 to 0.7 eV under the highest, and with nitrogen can put it further. Its conduction edge passes over up to as many empty levels that are spread over fewer than ten atoms.", "notes_on_the_results": {"why_null": "Most of this design's stacks have no gap, so charge can cross their interfaces and pin the line-up. The mean barriers are left null, as are those of each stack with no gap."}, "run_times": ["r²SCAN and HSE06 on the channel's crystal in our DFT code (8 atoms): 227 s on 16 vCPUs (AMD EPYC).", "melt, quench and vibrations of the glass with PET-MAD, 6 runs (129 atoms): 2,822 to 3,154 s each on 4 vCPUs (AMD EPYC).", "r²SCAN relaxation of the glass in our DFT code, 5 runs (129 atoms): 83 to 142 s each on 16 vCPUs (AMD EPYC, Intel Xeon).", "levels of the glass in our DFT code, once with HSE06 and twice with dielectric-dependent PBE0, 5 runs (129 atoms): 141 to 441 s each on 16 vCPUs (AMD EPYC, Intel Xeon).", "r²SCAN relaxation of the glass in our DFT code, with no result: 363 s on 16 vCPUs (Intel Xeon).", "melt and quench of the insulator on the channel with PET-MAD, 10 runs (256 atoms): 1,129 to 1,578 s each on 16 vCPUs (AMD EPYC, Intel Xeon).", "r²SCAN relaxation of the stack in our DFT code, 10 runs (256 atoms): 159 to 475 s each on 16 vCPUs (AMD EPYC, Intel Xeon)."]}